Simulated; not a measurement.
{"formula": "NiGeSe", "space_group": "P2_1/c", "property": "optical response and colour of a metal", "method": {"name": "r²SCAN", "program": "dft", "known_error": "In our tests on 21 metals, its reflectance near 633 nm missed the measured one by 4 percentage points in the median, but by 19 to 28 in copper, TiN and AuAl₂, and in an earlier test by 38 in VN."}, "notes": ["The spectrum is that of independent particles, without local fields or spin–orbit coupling. The free electrons' damping isn't calculated, but taken as 0.1 eV. The transitions between bands are smeared by 0.1 eV, and their lifetimes, which would smooth peaks and dips, are left out.", "A reflectance is a flat surface's at normal incidence, and the colour is that of its mirror reflection in daylight. They and ε are means over polarisations. The film is free-standing and has that mean ε, and the sunlight is AM1.5G. The sphere is far smaller than the wavelength, and a value for a range is a mean over photon energy.", "The lowest plasmon is taken as the first energy at which ε₁ rises through zero with an ε₂ under 2, or under 5 if that zero is sharp. The strongest peak of energy loss can lie far higher. Over 8 eV ε₁ often grazes zero, so the plasmon can be many eV wide, and another zero could have counted. Its energy hasn't been tested against measurement."], "values": {"unscreened_plasma_energy_of_free_electrons_eV": 1.56, "least_unscreened_plasma_energy_over_polarisations_eV": 1.47, "polarisation_of_plasmon_and_onset": "in the direction in which the crystal conducts best", "lowest_plasmon_eV": 19.74, "interband_onset_eV": null, "reflectance_percent": {"450 nm": 56, "550 nm": 55, "633 nm": 55, "650 nm": 55}, "permittivity_at_633_nm": {"ε1": 14, "ε2": 28}, "interband_ε2": {"0.5 eV": 17, "0.75 eV": 21, "1 eV": 17, "1.25 eV": 18, "1.5 eV": 25, "2 eV": 28, "3 eV": 19, "5 eV": 8.2}, "colour_CIELAB": {"L*": 79, "a*": 0, "b*": -1, "C*": 1}, "sunlight_absorbed_by_an_opaque_piece_percent": 47, "daylight_through_a_10_nm_film_percent": 15, "width_of_hyperbolic_range_eV": 0.0, "absorption_of_a_small_sphere_in_water_um2_per_um3": {"400 to 700 nm": 9.8, "700 to 1350 nm": 2.5}, "mean_interband_ε2_from_800_to_2500_nm": 20}, "structure": {"cell": {"a": 6.016, "b": 5.801, "c": 5.95, "beta": 105.34}, "sites": [["Ni", "4e", 0.2496, 0.0049, 0.2413], ["Ge", "4e", 0.365, 0.1301, 0.6363], ["Se", "4e", 0.154, 0.6299, 0.3441]], "relaxed_in": "r²SCAN", "starting_structure": "a calculated one from the Open Quantum Materials Database"}, "ground_state": {"method": "r²SCAN", "program": "dft", "energy_above_hull_meV_per_atom": 0, "magnetic_order": "none"}, "notes_on_the_results": {"notes": ["The free electrons' plasma energy is 1.56 eV (1.6 at 6° from a, 1.5 along b and 1.5 nearly perpendicular to the ab plane). The plasmon is given for light polarised in the direction in which the crystal conducts best. That polarisation's ε₁ first rises through zero at 0.23 eV, but with an ε₂ of 22 that is too damped to count as a plasmon. The lowest zero that is sharp, or has little loss, is the plasmon at 19.74 eV.", "Up to 8 eV, the mean ε₂ of the transitions between bands has local peaks of 21 at 0.7 eV and 28 at 1.9 eV. For light polarised in the direction in which the crystal conducts best, the ε₂ of the transitions between bands is already over 1 at 0.3 eV, the lowest energy that is looked at, so no onset is given. A clear window, in which it stays under 1 just above the plasmon, is looked for only where the plasmon lies under 5 eV.", "The absorption of a small sphere of it in water has no strong, clear peak between 0.5 and 5 eV, but rises to 66 μm² per μm³ by 5 eV. The sphere's plasmon needs ε₁ near −3.5 and a small ε₂.", "From 2.47 eV to 3.62 eV, ε₁ is negative for one polarisation and positive for another, and that is the widest of several such stretches. But to count as hyperbolic it has to be larger in size than ε₂ in both, and no such range is 0.05 eV wide. Within that stretch it comes nearest at 3.12 eV, where ε is −3.9 + 17i at 41° from a and 3.9 + 17i at 25° from c."]}, "run_times": {"this_property": ["r²SCAN single point with independent-particle optics (12 atoms, 288 k-points, 178 bands, k·p interpolation between the k-points): 67 s on 16 vCPUs (AMD EPYC)."]}}